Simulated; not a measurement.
{"formula": "FePTe", "space_group": "P2_1/c", "property": "Seebeck coefficient against doping and temperature", "of": {"carriers": "electrons"}, "method": {"name": "Boltzmann equation at a constant relaxation time, on HSE06's bands with spin–orbit coupling, as our own script fitted them to its levels and r²SCAN's", "program": "The DFT code and BoltzTraP2 26.3.1", "known_error": "In our only tests with gaps over 1 eV in r²SCAN, on three oxides and TiCoSb, whose gaps reach 2.2 eV, it fell short of all 14 measured coefficients, typically by a third."}, "notes": ["BoltzTraP2 interpolated the bands from 635 k-points that symmetry leaves distinct, and misses further points near the edges by about 2 meV.", "Each mass is that of one parabolic band with as many electrons and the same conductivity or Seebeck coefficient.", "The values without an axis are for grains of all orientations side by side. In so low a symmetry the axes are the conductivity's principal ones, which are found anew at each doping and temperature.", "While one sign of carrier conducts, the coefficient depends on how the relaxation time changes with energy, and not on its length. The second set of values has scattering in proportion to the density of states, which in doped crystals missed measurements by more, nearly always falling short, and sometimes had the wrong sign.", "Doping only moves the Fermi level in the static crystal's bands, which is crude at 10²¹ per cm³. Phonon drag and polarons are left out, and whether the crystal can be so doped or so heated isn't calculated."], "caution": "Some of these results are doubtful; see the notes after them.", "values": {"seebeck_coefficient_microvolt_per_K": null}, "structure": {"cell": {"a": 6.048, "b": 5.938, "c": 6.032, "beta": 113.32}, "sites": [["Fe", "4e", 0.2956, 0.0172, 0.2959], ["P", "4e", 0.361, 0.1459, 0.6624], ["Te", "4e", 0.1563, 0.6246, 0.3602]], "relaxed_in": "r²SCAN", "starting_structure": "a guess, made by putting other elements into a known structure and scaling its cell"}, "ground_state": {"method": "r²SCAN", "program": "dft", "energy_above_hull_meV_per_atom": 74, "magnetic_order": "none"}, "notes_on_the_results": {"notes": ["The fit to HSE06's levels misses by more than our check allows. So the figures are only a guide, and aren't counted as this crystal's values.", "The bands are r²SCAN's, corrected by a fit to HSE06's own levels at 64 k-points. Near the edges the fit misses a point that is left out of it by about 32 meV, on average.", "The bands have a gap of 1.64 eV, against a gap of 1.02 eV in r²SCAN with spin–orbit coupling.", "Within 0.3 eV of their bottom, the conduction bands have minima at a point near k = (0.21, 0.5, 0.17) (2 valleys), at a point near k = (0.21, 0.5, 0.18) (2 valleys, 0.04 eV higher) and at the zone-boundary point k = (0.5, 0, 0) (one valley, 0.05 eV higher). Here k is in the reciprocal axes of the conventional cell. Near the valence band's top the fit misses one of HSE06's own levels by 55 meV. Near the conduction band's bottom the fit misses one of HSE06's own levels by 33 meV, so a valley there may be only the fit's, and the electrons' masses and coefficients may be well off. Valleys with a barrier of under 15 meV between them count as one.", "The undoped values hang on the gap, and the coefficient above all on the assumption that electrons and holes have the same relaxation time. At 900 K they hold only for a perfect crystal, since a real one's defects can outnumber so few carriers. At 900 K the coefficient can be tens of μV/K off, since the sums count no state over 18 kT from the Fermi level. At 300 and 600 K the gap is too wide for the sums to give them.", "The highest power factor is sought among the dopings of 10¹⁷ to 10²¹ per cm³ that give the coefficient the carriers' own sign, and leave the Fermi level within 0.5 eV of the gap. At 300, 600 and 900 K it is still rising at one of those limits.", "The remaining notes are on the crystal's structure and ground state.", "The crystal's relaxation moved far from the starting structure.", "Without spin–orbit coupling, a narrow gap in r²SCAN of a compound of Sb, Te, Hg or Tl can be too wide as well as too narrow."]}, "run_times": {"this_property": ["r²SCAN+SOC single point with band energies, 11 runs (12 atoms, 48 k-points): from 14 s (bands at 12 k-points) to 72 s (bands at 87 k-points) on 16 vCPUs, summing to 7.0 min.", "Gaussian-process model of a hybrid's correction to the bands, 5 runs: 3 to 10 s each on 4 vCPUs (Intel Xeon), summing to 33 s.", "HSE06+SOC single point with band energies, 5 runs (12 atoms, 3×3×3 k-mesh, light settings): from 2.3 min (bands at 9 k-points) to 3.3 min (bands at 12 k-points) on 16 vCPUs (Intel Xeon), summing to 13 min.", "BoltzTraP2, band interpolation and Boltzmann transport (12 atoms, 14 bands, 635 irreducible k-points): 46 s on 4 vCPUs (Intel Xeon).", "BoltzTraP2, band interpolation and search for valleys (12 atoms, 14 bands, 635 irreducible k-points): 26 s on 4 vCPUs (Intel Xeon).", "Together these used 5.5 vCPU-hours."]}}